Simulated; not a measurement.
{"series": "C on Si's site in different crystals, at a charge of 0, as a scatterer of heat", "what_changes": "the host, in order of its own conductivity", "about": "These values are gathered from the members' own records, and the series may have further members that aren't given here. A pair of members is compared in the methods that have both. The methods disagree on it if two put it in opposite orders, each by more than any stated margin, and it's otherwise too close to tell if one is within that margin. Signs are counted likewise. A percentage is null where the mean size is within the margin. Agreement between methods doesn't show that they're right.", "quantities": [{"quantity": "the thermal resistivity that 1e20 defects per cm³ add at 300 K, in m K/kW", "methods_and_checks": ["Each value is from VASP's force constants in that method, our T-matrix for one defect, and phono3py's Boltzmann equation, with our own sum over the three lowest branches. HSE06 and PBEsol take part of their force constants from r²SCAN, so the three aren't independent. Scattering by free carriers is left out, and for dopants that give them the measured added resistivity is typically four times r²SCAN's. For other impurities r²SCAN's is typically off by a factor of 1.6, either way. Both missed our pass mark of 1.5. Defects nearly always lower the conductivity, so the tally of signs says little here."], "members": [{"member": "ordered SiGe", "r²SCAN": 3.11, "HSE06": 3.19, "PBEsol": 3.7}, {"member": "Si", "r²SCAN": 2.47, "HSE06": 2.35, "PBEsol": 2.59}, {"member": "β-Si3N4", "note": "Our conductivity of pure β-Si3N4 is 1.5 to 2 times the measured one.", "r²SCAN": 1.35, "HSE06": 1.45, "PBEsol": 1.71}], "agreement": {"all methods": {"on_each_member's_sign": {"agree": 3, "disagree": 0}, "on_each_pair's_order": {"agree": 3, "disagree": 0}}, "HSE06 against r²SCAN": {"on_each_member's_sign": {"agree": 3, "disagree": 0}, "on_each_pair's_order": {"agree": 3, "disagree": 0}, "mean_difference": 0.02, "mean_absolute_difference_as_percent_of_the_mean_size": 4.3, "mean_absolute_difference_in_changes_between_members_as_percent_of_their_mean_size": 12.5}, "PBEsol against r²SCAN": {"on_each_member's_sign": {"agree": 3, "disagree": 0}, "on_each_pair's_order": {"agree": 3, "disagree": 0}, "mean_difference": 0.357, "mean_absolute_difference_as_percent_of_the_mean_size": 15.4, "mean_absolute_difference_in_changes_between_members_as_percent_of_their_mean_size": 26.7}}}, {"quantity": "the fall in the conductivity, as a mean over directions, at 300 K with 1e20 defects per cm³, in per cent", "methods_and_checks": ["Each value is from VASP's force constants in that method, our T-matrix for one defect, and phono3py's Boltzmann equation, with our own sum over the three lowest branches. HSE06 and PBEsol take part of their force constants from r²SCAN, so the three aren't independent. Scattering by free carriers is left out, and for dopants that give them the measured added resistivity is typically four times r²SCAN's. For other impurities r²SCAN's is typically off by a factor of 1.6, either way. Both missed our pass mark of 1.5. Defects nearly always lower the conductivity, so the tally of signs says little here."], "members": [{"member": "ordered SiGe", "r²SCAN": 28.4, "HSE06": 29.8, "PBEsol": 28.4}, {"member": "Si", "r²SCAN": 28.2, "HSE06": 28.3, "PBEsol": 24.8}, {"member": "β-Si3N4", "note": "Our conductivity of pure β-Si3N4 is 1.5 to 2 times the measured one.", "r²SCAN": 22.0, "HSE06": 23.1, "PBEsol": 22.0}], "agreement": {"margin": 1.0, "all methods": {"on_each_member's_sign": {"agree": 3, "disagree": 0}, "on_each_pair's_order": {"agree": 2, "disagree": 0, "too_close_to_tell": 1}}, "HSE06 against r²SCAN": {"on_each_member's_sign": {"agree": 3, "disagree": 0}, "on_each_pair's_order": {"agree": 2, "disagree": 0, "too_close_to_tell": 1}, "mean_difference": 0.867, "mean_absolute_difference_as_percent_of_the_mean_size": 3.3, "mean_absolute_difference_in_changes_between_members_as_percent_of_their_mean_size": 20.3}, "PBEsol against r²SCAN": {"on_each_member's_sign": {"agree": 3, "disagree": 0}, "on_each_pair's_order": {"agree": 2, "disagree": 0, "too_close_to_tell": 1}, "mean_difference": -1.13, "mean_absolute_difference_as_percent_of_the_mean_size": 4.3, "mean_absolute_difference_in_changes_between_members_as_percent_of_their_mean_size": 53.1}}}, {"quantity": "the guest's mean stiffness against being moved alone, as a change in per cent from that of the atom that it replaces", "methods_and_checks": ["Each value is from VASP's force constants in that method, our T-matrix for one defect, and phono3py's Boltzmann equation, with our own sum over the three lowest branches. HSE06 and PBEsol take part of their force constants from r²SCAN, so the three aren't independent. Scattering by free carriers is left out, and for dopants that give them the measured added resistivity is typically four times r²SCAN's. For other impurities r²SCAN's is typically off by a factor of 1.6, either way. Both missed our pass mark of 1.5."], "members": [{"member": "ordered SiGe", "r²SCAN": -6.0, "HSE06": -2.0, "PBEsol": -1.0}, {"member": "Si", "r²SCAN": -2.0, "HSE06": 2.0, "PBEsol": 4.0}, {"member": "β-Si3N4", "note": "Our conductivity of pure β-Si3N4 is 1.5 to 2 times the measured one.", "r²SCAN": -29.0, "HSE06": -21.0, "PBEsol": -25.0}], "agreement": {"margin": 2.0, "all methods": {"on_each_member's_sign": {"agree": 1, "disagree": 0, "too_close_to_tell": 2}, "on_each_pair's_order": {"agree": 3, "disagree": 0}}, "HSE06 against r²SCAN": {"on_each_member's_sign": {"agree": 1, "disagree": 0, "too_close_to_tell": 2}, "on_each_pair's_order": {"agree": 3, "disagree": 0}, "mean_difference": 5.33, "mean_absolute_difference_as_percent_of_the_mean_size": 43.2, "mean_absolute_difference_in_changes_between_members_as_percent_of_their_mean_size": 14.8}, "PBEsol against r²SCAN": {"on_each_member's_sign": {"agree": 1, "disagree": 0, "too_close_to_tell": 2}, "on_each_pair's_order": {"agree": 3, "disagree": 0}, "mean_difference": 5.0, "mean_absolute_difference_as_percent_of_the_mean_size": 40.5, "mean_absolute_difference_in_changes_between_members_as_percent_of_their_mean_size": 7.4}}}]}